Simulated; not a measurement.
{"formula": "Tl4HgPu3O12", "space_group": "C2/m", "property": "relaxed structure and formation energy", "method": {"name": "r²SCAN+U (U = 1 eV on Pu)", "program": "dft", "known_error": "On 18 oxides and halides of Np and Pu in our tests, each left out of the fit of its elements' energies, it missed measured formation enthalpies by 0.04 eV per atom on average, but, partly against estimated enthalpies, it put some halides 0.05 to 0.27 too low."}, "notes": ["A learned potential took the relaxation's first steps, and DFT finished it. No distortion of lower symmetry was looked for, except any that an order of spins or orbitals brings, so the crystal may be unstable against one.", "The values with spin–orbit coupling rest on a further run, with no atom moved and the spins started along c. All the others leave it out.", "The hull is built from a list of measured and predicted phases of these elements, in the same method. Most of those were relaxed by a learned potential and then loosely by DFT, which in a few left the potential's cell as it was.", "The energies of the metals with a U, and of O₂, F₂ and Cl₂, each have a shift that is fitted to measured formation enthalpies.", "The density takes Pu's mass number as 244.", "A label such as Tl1 counts that element's sites, in the structure's order.", "The crystal's structure is within 0.1 Å of space group I4/m.", "Our list of phases has no other structure of this formula, so none was compared.", "The moments on plutonium are the spins alone, without the orbital moment, which opposes the spin and is usually as large or larger. The real moments on plutonium, and their order, may be quite different, or they may vanish.", "Plutonium has no stable isotope, so this crystal is radioactive.", "The formation energy isn't corrected for spin–orbit coupling.", "In our tests on NpO₂ and PuO₂, the gap in r²SCAN+U was 0.9 to 1.4 eV too narrow (against the measured gaps in McCleskey et al., J. Appl. Phys. 113, 013515, 2013).", "r²SCAN+U can choose the wrong magnetic order, or give one to a crystal that really has none."], "caution": "Some of these results are doubtful; see the notes after them.", "values": {"formation_energy_eV_per_atom": -1.863, "energy_above_hull_meV_per_atom": 199, "band_gap_eV": 0.82, "density_g_per_cm3": 9.81, "volume_Å3_per_atom": 16.44, "magnetic_order": "ferromagnetic", "kind_of_order_is_decided_in_this_method": false, "net_moment_μB_per_formula_unit": 6.0, "band_gap_with_spin_orbit_eV": 0.78, "dimensions_of_bonding": 3, "is_polar": false, "nearest_neighbours_Å": {"Pu–O": 1.81, "Hg–O": 2.06, "Tl–O": 3.01}, "neighbours": {"Tl1 and Tl2": "12 O at 3.01 to 3.15 Å [TlO₁₂ cuboctahedron]", "Hg": "6 O (2 at 2.06 and 4 at 2.59 Å, the nearest two 180° apart)", "Pu1": "6 O (2 at 2.04, 2 at 2.07 and 2 at 2.18 Å) [PuO₆ octahedron]", "Pu2 and Pu3": "6 O (2 at 1.81 and 4 at 2.11 to 2.36 Å, the nearest two 180° apart) [PuO₆ octahedron, uneven bonds]", "O1": "1 Hg at 2.06 Å, 1 Pu at 2.18 Å and 4 Tl (2 at 3.10 and 2 at 3.12 Å)", "O2": "2 Pu at 2.11 and 2.13 Å (180° apart) and 4 Tl (2 at 3.10 and 2 at 3.12 Å)", "O3 and O5": "1 Pu at 1.81 Å, 1 Hg at 2.59 Å and 4 Tl at 3.01 to 3.15 Å", "O4 and O6": "2 Pu (1 at 2.04 to 2.07 and 1 at 2.34 to 2.36 Å) (176° apart) and 4 Tl at 3.01 to 3.11 Å"}, "shortest_distances_of_other_pairs_Å": {"Tl–Hg": 3.76, "Tl–Pu": 3.76}, "lowest_mixture_of_other_formulas": [{"formula": "PuO2", "space_group": "Fm-3m", "share_of_atoms": 0.45, "formation_energy_eV_per_atom": -3.613, "structure_is_from": "the Materials Project"}, {"formula": "Tl2O3", "space_group": "Ia-3", "share_of_atoms": 0.375, "formation_energy_eV_per_atom": -0.872, "structure_is_from": "the Materials Project"}, {"formula": "Tl2HgO2", "space_group": "C2/m", "share_of_atoms": 0.125, "formation_energy_eV_per_atom": -0.689, "structure_is_by_analogy": true}, {"formula": "HgO", "space_group": "Pnma", "share_of_atoms": 0.05, "formation_energy_eV_per_atom": -0.477, "structure_is_from": "the Materials Project"}], "energy_above_that_mixture_meV_per_atom": 199}, "structure": {"cell": {"a": 12.415, "b": 8.485, "c": 8.802, "beta": 134.84}, "sites": [["Tl", "4e", 0.25, 0.25, 0], ["Tl", "4f", 0.25, 0.25, 0.5], ["Hg", "2a", 0, 0, 0], ["Pu", "2b", 0, 0.5, 0], ["Pu", "2c", 0, 0, 0.5], ["Pu", "2d", 0, 0.5, 0.5], ["O", "4g", 0, 0.2431, 0], ["O", "4h", 0, 0.2509, 0.5], ["O", "4i", 0.0112, 0, 0.3055], ["O", "4i", 0.2654, 0, 0.7734], ["O", "4i", 0.2944, 0, 0.2854], ["O", "4i", 0.4919, 0, 0.7605]], "relaxed_in": "r²SCAN+U (U = 1 eV on Pu)", "before_relaxation": {"source": "a calculated one from the Alexandria database", "space_group": "Im-3m", "cell": {"a": 8.695}, "sites": [["Tl", "8c", 0.25, 0.25, 0.25], ["Hg", "2a", 0, 0, 0], ["Pu", "6b", 0, 0.5, 0.5], ["O", "12d", 0.25, 0, 0.5], ["O", "12e", 0.2775, 0, 0]]}}, "notes_on_the_results": {"notes": ["The crystal's relaxation began in space group Im-3m with 20 atoms in the primitive cell, and didn't keep that symmetry.", "Through its 12 O, each Tl shares faces with 6 Tl, 2 Hg and 6 Pu, and corners with 12 Tl. Through its 6 O, Hg shares faces with 8 Tl, and corners with 6 Pu. Through its 6 O, each Pu shares faces with 8 Tl, and corners with 2 Hg and 4 Pu (Pu–O–Pu 176 to 180°).", "The formation energy is relative to hcp Tl, solid Hg, Pu's fitted energy and O₂'s fitted energy.", "The magnetic order is undecided, since an order that lay near or below parallel spins in rougher runs has no final run on this structure.", "Occupations of the f shells' natural orbitals, out of 1 for each spin, with U = 1 eV on Pu: Pu2, majority 0.99, 0.97, 0.64, 0.34, 0.30, 0.21, 0.15 and minority 0.52, 0.25, 0.22, 0.13 × 2, 0.06, 0.01; Pu3, majority 0.99, 0.98, 0.64, 0.34, 0.29, 0.20, 0.15 and minority 0.53, 0.26, 0.21, 0.14, 0.13, 0.07, 0.01; Pu1, majority 0.99, 0.98, 0.53, 0.45, 0.25, 0.24, 0.22 and minority 0.28, 0.26, 0.19, 0.15, 0.14, 0.10, 0.01. These 5f orbitals are found without spin–orbit coupling, which would mix them, so the real states are combinations of them.", "The electrons with a U may settle in several states, and this is the lowest that a search found in this cell. The orbitals with a U have less symmetry than the starting structure, and the atoms were free to follow. An order of f orbitals can distort a crystal far more here than it really does.", "Whether the band gap is direct is left open, since the calculated cell is nearly 2 copies of a smaller one, whose bands it folds together.", "Spin–orbit coupling changes the gap by at most a third, and on average narrows the direct gaps by under a third of the least one, so the bands are taken not to be inverted by it."]}, "run_times": {"relaxation_and_ground_state": ["The learned potential PET-OMat, first guess at the structure, which DFT may not use (20 atoms): 8 s on 4 vCPUs (AMD EPYC).", "r²SCAN+U single point, 6 runs (20 atoms): from 30 s (3×3×3 k-mesh, spin-polarised) to 2.3 min (32 k-points, spin-polarised, light settings) on 4 vCPUs (Intel Xeon), summing to 6.8 min.", "r²SCAN+U single point, 36 runs: from 17 s (20 atoms, 48 k-points, light settings) to 3.8 min (40 atoms, 16 k-points, spin-polarised, light settings) on 16 vCPUs (Intel Xeon), summing to 48 min.", "r²SCAN+U search for the lowest filling of the orbitals, 4 runs (spin-polarised, light settings): from 56 s (20 atoms, 2×2×2 k-mesh) to 18 min (40 atoms, 4 k-points) on 4 vCPUs (Intel Xeon), summing to 33 min.", "r²SCAN+U relaxation, 8 runs (spin-polarised): from 1.9 min (20 atoms, 4×4×4 k-mesh, 6 steps) to 19 min (40 atoms, 75 k-points, 4 steps) on 16 vCPUs (Intel Xeon), summing to 44 min.", "r²SCAN+U relaxation, 6 runs (spin-polarised): from 23 min (40 atoms, 54 k-points, 2 steps) to 4.5 h (40 atoms, 54 k-points, 20 steps) on 32 vCPUs (Intel Xeon), summing to 11 h.", "r²SCAN+U relaxation, with its SCF unconverged, 6 runs (spin-polarised): from 11 min (40 atoms, 36 k-points) to 47 min (20 atoms, 4×4×4 k-mesh, 11 steps) on 16 vCPUs (Intel Xeon), summing to 2.0 h.", "r²SCAN+U single point with band energies, 4 runs (20 atoms, spin-polarised): from 49 s (48 k-points, bands at 19 k-points) to 3.0 min (5×5×5 k-mesh, bands at 237 k-points) on 16 vCPUs (Intel Xeon), summing to 7.5 min.", "r²SCAN+U+SOC single point with band energies, 2 runs (20 atoms, 48 k-points): 9.5 min (bands at 19 k-points) and 34 min (with a search for the band edges over many further k-points) on 16 vCPUs (Intel Xeon).", "Together these used 438 vCPU-hours."]}}